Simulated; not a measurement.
{"film": "amorphous SiO₂ of low density", "guest": "Li", "charge": "+1", "method": "Plane-wave PAW DFT in our DFT code, at Γ, in fixed periodic cells with one added atom of the guest. Many starts were proposed by a learned potential, and r²SCAN found every structure here, with a cutoff of 330 eV, coarse grids and a held total spin. Energies are single points at those structures, with a free spin and the program's search for lower electronic states, in r²SCAN, r²SCAN+rVV10 and PBEsol at 570 eV, and in HSE06 and DD-PBE0 at 510 eV. (The cutoffs are smooth, and the program's warnings quote their upper ends, 10% higher.) Another method may prefer another site, spin or path than r²SCAN's. DD-PBE0 is PBE0 with 1/ε∞ of exact exchange, here 0.51. A full shell with a wide gap was tested for a magnetic state only in r²SCAN. There is no spin–orbit coupling, and no thermal or zero-point term. A cell's highest filled and lowest empty Kohn–Sham levels are given where they lie at the guest, shifted for its images, which can put them outside the gap.", "cells": "The film is modelled by 5 periodic cells, with no surface, which were chosen from 12 for a low energy and a wide gap. Each was built from chosen groups, with no dangling bond, by Wooten, Winer and Weaire's bond switching on our own rough springs, at a chosen 1.8 g/cm³, so its chemistry is assumed, and a deposited film has more defects. The learned potential PET-MAD-S 1.6 then relaxed each, with or without a brief anneal, and kept whichever of 60 or more local disturbances lowered it, and r²SCAN+rVV10 relaxed it to zero stress. This record uses 2 of them.", "check_against_measurements": "This film and charge haven't been checked. In the method's main check, which it missed, singly charged ions' barriers in SiO₂ and As₂Se₃ were about a quarter too low. Six looser comparisons were from 56% too low to 31% too high, and four disputed or doubtful measurements were missed by factors of 2 to 9.", "known_errors": "Cells' barriers scatter by a median 21% of their mean. A missed chain leaves a barrier too high, and a missed site too low. Searched twice as hard from another seed, 11 barriers under 2.8 eV moved by a mean of 7% (37% at worst). Higher ones are usually too high: 11 moved by a mean of 12% (39% at worst), mostly downwards. The RPA, at r²SCAN's structures, differed from 113 full shells' barriers by a mean of 4%, and VASP's r²SCAN from 14 barriers by 1%. In cells four times as large, 9 barriers at charge +1 moved by a mean of 1.4%, and 3 other saddles weren't found again. Real films have rarer and deeper traps, and other defects, than a few small cells do.", "film_alone": {"atoms_in_a_cell": {"Si": 36, "O": 72}, "density_g_per_cm3": 1.97, "r²SCAN_permittivity_at_Γ_as_a_median_of_three_cells": {"static": 3.31, "optical": 1.98}, "gap_at_Γ_eV": {"r²SCAN": 6.48, "r²SCAN+rVV10": 6.36, "PBEsol": 5.73, "HSE06": 7.53, "DD-PBE0": 10.99}}, "definitions": "A cell's barrier is the highest top on the lowest chain of hops found that takes the guest from its lowest site to a site at least 10 Å away, and counts from the lowest site. The search, in r²SCAN, pulled the guest from the low sites in many directions, ran elastic bands between some of them, converged the saddles that mattered, and relaxed to both sides of each. The other methods were run only at the first site and r²SCAN's one or two highest tops, so they can miss their own highest. It's that atom's own barrier, with no field and no other defect. The charge is the whole cell's, and the barrier has no correction for its images. The film's strain energy is that of its atoms as they stand, with the guest taken away, over the untouched film. Its lasting change compares the last site with the first, each emptied and relaxed. Two of the film's atoms count as bonded up to 0.33 Å over their covalent radii's sum, unless both are Si, Ge, B or P and they share two or more N, O or C neighbours. A bond is listed as broken or made only if their distance also changes by over 0.5 Å, and a metal's contacts with metals, Si or Ge aren't listed.", "this_charge's_mean_energy_over_the_stablest_at_mid-gap_eV": {"r²SCAN": 0.0, "HSE06": 0.0}, "mean_barrier_eV": {"r²SCAN": 0.64, "r²SCAN+rVV10": 0.65, "PBEsol": 0.61, "HSE06": 0.64, "DD-PBE0": 0.67}, "methods_spread_percent_of_r²SCAN's": 9, "methods_agree_on_the_cells'_order": true, "rates": {"about": "log₁₀ of the rate a second of such a move, from each method's mean barrier, with an assumed prefactor of 10¹³ a second, no field, and the film and the charge unchanged. An error of 0.2 eV is 1.5 powers of ten at 400 °C.", "100 °C": {"r²SCAN": 4.4, "r²SCAN+rVV10": 4.2, "PBEsol": 4.8, "HSE06": 4.4, "DD-PBE0": 4.0, "r²SCAN's_slowest_and_fastest_cells": [4.3, 4.3]}, "400 °C": {"r²SCAN": 8.2, "r²SCAN+rVV10": 8.1, "PBEsol": 8.4, "HSE06": 8.2, "DD-PBE0": 8.0, "r²SCAN's_slowest_and_fastest_cells": [8.2, 8.2]}}, "by_cell": {"cell 1": {"search": "179 pulls and 22 bands met 40 sites and 13 converged saddles, in 4,726 force calls, of which the last 3,789 gained little or nothing.", "barrier_eV": {"r²SCAN": 0.64, "r²SCAN+rVV10": 0.64, "PBEsol": 0.61, "HSE06": 0.66, "DD-PBE0": 0.7, "RPA on r²SCAN's orbitals, at Γ only, with a screening cutoff of 400 eV": 0.67}, "r²SCAN": {"lowest_site": {"film's_bonds_changed": "none", "neighbours_Å": "O 1.96, O 1.98, O 2.00, O 2.06, O 2.43", "guest's_Bader_charge_e": 0.91, "cell's_moment_μB": 0, "film's_strain_energy_eV": 0.57, "atoms_within_3.6_Å_of_the_guest_xyz": "O 1.01 1.42 0.89; O -1.48 -1.31 0.19; O 1.17 -1.25 -1.03; O 0.01 1.51 -1.41; O 1.03 -1.56 1.55; Si 0.67 2.51 -0.30; Si 1.32 -2.37 0.18; Si -1.26 -2.68 -0.74; Si 0.58 -1.58 -2.56; Si -2.23 -1.39 1.68; Si 0.51 1.33 -2.97; O -0.86 -2.27 -2.26; Si 2.07 1.56 2.15; O 0.34 -0.21 -3.35; O -2.66 0.08 2.10; O 0.07 -3.39 -0.09; Si 0.34 -1.68 3.06; O -0.42 3.55 0.20"}, "highest_top": {"distance_from_the_lowest_site_Å": 7.3, "film's_bonds_changed_since_then": "none", "neighbours_Å": "O 1.89, O 2.10, O 2.22, O 2.24", "guest's_Bader_charge_e": 0.92, "cell's_moment_μB": 0, "film's_strain_energy_eV": 0.69, "atoms_within_3.6_Å_of_the_guest_xyz": "O 0.78 1.68 0.40; O -0.26 -1.90 -0.86; O -1.71 1.37 0.33; O 1.50 -0.31 -1.64; Si 1.37 -1.85 -1.09; Si -0.60 2.33 1.04; O -0.75 -0.46 2.53; O 2.06 -1.86 0.38; O -2.63 -0.84 -0.70; Si -1.65 -1.58 -1.73; Si -3.03 0.39 0.28; O -1.29 -0.52 -2.90; Si 2.21 2.43 0.08; O -0.49 2.12 2.64; Si -0.14 0.75 3.47; Si 2.83 0.54 -2.11"}, "hops": [{"top_eV": 0.54, "neighbours_at_the_top_Å": "O 2.01, O 2.05, O 2.49", "next_site_eV": 0.27, "neighbours_there_Å": "O 2.10, O 2.19, O 2.24, O 2.44", "guest_moves_Å": 3.0, "film's_largest_move_Å": 0.2}, {"top_eV": 0.42, "neighbours_at_the_top_Å": "O 1.91, O 2.00, O 2.24", "next_site_eV": 0.27, "neighbours_there_Å": "O 1.92, O 1.97, O 2.38, O 2.48", "guest_moves_Å": 2.6, "film's_largest_move_Å": 0.3}, {"top_eV": 0.43, "neighbours_at_the_top_Å": "O 1.93, O 2.20", "next_site_eV": 0.2, "neighbours_there_Å": "O 1.99, O 2.04, O 2.06, O 2.51", "guest_moves_Å": 2.5, "film's_largest_move_Å": 0.3}, {"top_eV": 0.64, "neighbours_at_the_top_Å": "O 1.89, O 2.10, O 2.22, O 2.24", "next_site_eV": 0.13, "neighbours_there_Å": "O 2.00, O 2.08, O 2.19, O 2.51", "guest_moves_Å": 4.2, "film's_largest_move_Å": 0.3, "lesser_sites_passed": 3}, {"top_eV": 0.45, "neighbours_at_the_top_Å": "O 1.95, O 1.95, O 2.48", "next_site_eV": 0.43, "neighbours_there_Å": "O 1.98, O 2.04, O 2.12", "guest_moves_Å": 2.3, "film's_largest_move_Å": 0.4, "lesser_sites_passed": 1}], "film's_bonds_changed_at_the_end": "none", "lasting_change_in_the_film_eV": 0.0}}, "cell 2": {"search": "136 pulls and 8 bands met 41 sites and 22 converged saddles, in 4,921 force calls, of which the last 3,628 gained little or nothing.", "barrier_eV": {"r²SCAN": 0.64, "r²SCAN+rVV10": 0.65, "PBEsol": 0.61, "HSE06": 0.63, "DD-PBE0": 0.63}, "r²SCAN": {"lowest_site": {"film's_bonds_changed": "none", "neighbours_Å": "O 2.04, O 2.05, O 2.07", "guest's_Bader_charge_e": 0.93, "cell's_moment_μB": 0, "film's_strain_energy_eV": 0.49, "atoms_within_3.6_Å_of_the_guest_xyz": "O 1.28 -1.42 -0.70; O 0.71 1.80 0.69; O -1.74 -0.72 -0.88; O -1.79 1.41 1.35; O 2.34 -0.44 1.48; Si -0.62 2.51 1.40; Si 2.69 -1.35 0.16; Si -1.73 -0.78 -2.53; O -0.27 -1.38 -2.86; Si 0.97 -2.16 -2.15; Si -2.78 -1.63 0.02; O -2.88 -0.94 1.45; Si 2.10 2.66 0.35; O 2.87 1.86 -0.82; Si -2.75 0.43 2.26"}, "highest_top": {"distance_from_the_lowest_site_Å": 11.0, "film's_bonds_changed_since_then": "none", "neighbours_Å": "O 2.09, O 2.20, O 2.45, O 2.53", "guest's_Bader_charge_e": 0.94, "cell's_moment_μB": 0, "film's_strain_energy_eV": 0.59, "atoms_within_3.6_Å_of_the_guest_xyz": "O 1.82 -0.92 -0.42; O -1.90 0.86 -0.71; O 0.07 -2.39 0.54; O 1.21 0.92 -2.03; O -2.09 -0.43 1.47; Si -2.35 1.06 0.86; Si 1.15 -2.41 -0.67; O -1.24 2.07 1.49; Si 2.47 -0.04 -1.64; O -1.10 -0.10 -2.92; O 0.41 -2.43 -2.12; Si -2.44 0.53 -2.23; Si 0.22 0.76 -3.34"}, "hops": [{"top_eV": 0.44, "neighbours_at_the_top_Å": "O 1.91, O 2.04, O 2.27", "next_site_eV": 0.26, "neighbours_there_Å": "O 2.03, O 2.11, O 2.12", "guest_moves_Å": 3.1, "film's_largest_move_Å": 0.2}, {"top_eV": 0.58, "neighbours_at_the_top_Å": "O 1.98, O 1.98", "next_site_eV": 0.39, "neighbours_there_Å": "O 2.14, O 2.20, O 2.24, O 2.29", "guest_moves_Å": 4.3, "film's_largest_move_Å": 0.7, "lesser_sites_passed": 2}, {"top_eV": 0.46, "neighbours_at_the_top_Å": "O 2.08, O 2.35, O 2.44", "next_site_eV": 0.38, "neighbours_there_Å": "O 2.12, O 2.16, O 2.17, O 2.32", "guest_moves_Å": 2.0, "film's_largest_move_Å": 0.9}, {"top_eV": 0.64, "neighbours_at_the_top_Å": "O 2.09, O 2.20, O 2.45, O 2.53", "next_site_eV": 0.38, "neighbours_there_Å": "O 1.96, O 2.03, O 2.41", "guest_moves_Å": 3.3, "film's_largest_move_Å": 0.3}], "film's_bonds_changed_at_the_end": "none", "lasting_change_in_the_film_eV": 0.0}}}, "run_times": ["further relaxations at one charge, in r²SCAN at the searches' cutoff, in our DFT code, 2 runs (109 atoms): 703 to 770 s each on 8 vCPUs (AMD EPYC).", "a stretch of the search for hops, in r²SCAN at the searches' cutoff, in our DFT code, 2 runs (109 atoms): 5,923 to 6,632 s each on 16 vCPUs (AMD EPYC).", "bands that could complete a lower chain, in r²SCAN at the searches' cutoff, in our DFT code (109 atoms): 14 s on one H100.", "single points in r²SCAN, with the search for lower states, in our DFT code, 6 runs (108 to 109 atoms): 106 to 925 s each on 8 vCPUs (AMD EPYC, AMD EPYC 9755, Intel Xeon).", "single points in r²SCAN, then r²SCAN+rVV10, then PBEsol, with the search for lower states, in our DFT code, 6 runs (109 atoms): 61 to 168 s each on 8 vCPUs (AMD EPYC, AMD EPYC 9755, Intel Xeon).", "single points in HSE06, then DD-PBE0, with the search for lower states, in our DFT code, 6 runs (109 atoms): 140 to 326 s each on 16 vCPUs (AMD EPYC, Intel Xeon, Intel Xeon 6975P-C, Intel Xeon Platinum 8488C).", "relaxations of the film with the guest taken out, in r²SCAN at the searches' cutoff, in our DFT code, 2 runs (108 atoms): 263 to 272 s each on 4 vCPUs (Intel Xeon).", "single point with r²SCAN, then the RPA, in our DFT code, 3 runs (109 atoms): 56 to 59 s each on one H100."]}